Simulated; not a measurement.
{"formula": "C9H13CuN4S4", "space_group": "P-1", "property": "spin–orbit splittings at the band edges", "method": {"name": "r²SCAN with spin–orbit coupling", "program": "dft", "known_error": "In our tests on 11 semiconductors with no atom heavier than tellurium, r²SCAN's split-off energies were typically 5% under the measured ones (in Carrier and Wei, arXiv:cond-mat/0403409), while its gaps are usually too narrow, and its spin splittings have had only one test against measurement (Sakano et al., arXiv:1205.3005)."}, "notes": ["The bands, and so the gap, were made self-consistent with spin–orbit coupling, with no atom moved.", "The crystal has an inversion, which with time reversal keeps every level twofold, so no band's spins are split.", "Coordinates of k are in the reciprocal axes of the conventional cell.", "The remaining notes are on the crystal's structure and ground state.", "r²SCAN+rVV10 puts Cu's and Ag's filled d levels too high, so such a compound's gap is typically 0.6 to 1.1 eV too narrow, and can close."], "structure": {"cell": {"a": 7.427, "b": 8.756, "c": 11.324, "alpha": 107.57, "beta": 106.06, "gamma": 90.82}, "sites": [["Cu", "2i", 0.1033, 0.1693, 0.3469], ["C", "2i", 0.0528, 0.1599, 0.7815], ["C", "2i", 0.0602, 0.8012, 0.3244], ["C", "2i", 0.1319, 0.8446, 0.904], ["C", "2i", 0.1749, 0.2923, 0.8946], ["C", "2i", 0.1906, 0.8997, 0.437], ["C", "2i", 0.2876, 0.8285, 0.5391], ["C", "2i", 0.3584, 0.297, 0.6027], ["C", "2i", 0.4002, 0.9662, 0.143], ["C", "2i", 0.4779, 0.6122, 0.7587], ["N", "2i", 0.0563, 0.008, 0.7835], ["N", "2i", 0.1552, 0.9888, 0.8987], ["N", "2i", 0.2338, 0.0569, 0.4572], ["N", "2i", 0.3444, 0.1416, 0.5783], ["H", "2i", 0.0448, 0.6754, 0.3173], ["H", "2i", 0.1362, 0.2996, 0.9823], ["H", "2i", 0.1607, 0.4071, 0.8759], ["H", "2i", 0.2518, 0.6988, 0.505], ["H", "2i", 0.2467, 0.881, 0.6273], ["H", "2i", 0.3224, 0.2684, 0.9126], ["H", "2i", 0.3075, 0.0592, 0.1652], ["H", "2i", 0.3298, 0.6205, 0.754], ["H", "2i", 0.4398, 0.8571, 0.5657], ["H", "2i", 0.4337, 0.3153, 0.1457], ["H", "2i", 0.5119, 0.6531, 0.6849], ["H", "2i", 0.504, 0.0059, 0.1039], ["H", "2i", 0.4717, 0.9359, 0.2299], ["S", "2i", 0.0351, 0.3071, 0.2136], ["S", "2i", 0.213, 0.3909, 0.504], ["S", "2i", 0.2616, 0.783, 0.0318], ["S", "2i", 0.4654, 0.5911, 0.2584]], "relaxed_in": "r²SCAN+rVV10", "starting_structure": "a measured one from the Crystallography Open Database"}, "values": {"r²SCAN_gap_without_the_coupling_eV": 0.83, "r²SCAN_gap_with_the_coupling_eV": 0.83, "valence_top_at": "near k = (0.49, 0.02, −0.47)", "conduction_bottom_at": "zone-boundary point k = (0, 0.5, −0.5)", "valence_spin_splitting_meV": 0, "valence_spin_splitting_coefficient_α_eV_Å": 0, "conduction_spin_splitting_meV": 0, "conduction_spin_splitting_coefficient_α_eV_Å": 0}, "ground_state": {"method": "r²SCAN+rVV10", "program": "dft", "energy_above_hull_meV_per_atom": 241, "magnetic_order": "none"}, "notes_on_the_results": {"notes": ["Without the coupling, neither edge is a threefold level that lies clear of the other bands, so no split-off energy is given."]}, "run_times": {"this_property": ["r²SCAN single point, 2 runs (62 atoms): 14 s (18 k-points) and 50 s (72 k-points) on 16 vCPUs (Intel Xeon).", "r²SCAN single point with band energies, 2 runs (62 atoms, 45 k-points): 20 s (bands at 60 k-points) and 70 s (bands at 151 k-points) on 16 vCPUs.", "r²SCAN+SOC single point with band energies (62 atoms, 30 k-points, with a search for the band edges over many further k-points): 26 s on 16 vCPUs (AMD EPYC).", "Together these used 48 vCPU-minutes."]}}